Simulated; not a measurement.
{"formula": "Tl2ZrBr4Cl2", "space_group": "C2/m", "property": "Bader charges", "method": {"name": "r²SCAN+rVV10, with Bader's analysis of the density", "program": "our DFT code", "known_error": "In our tests on over 100 crystals, our DFT code's and VASP's mean charges of an element differed by 0.01 e in the median, and by about 0.3 e at most, in perchlorates, where our DFT code's match a calculation with all the electrons."}, "notes": ["A Bader charge is not an oxidation state: in a salt it's usually smaller, and in an alloy it also counts how the atoms share the space.", "Our own script averages the atoms' charges, and gives any maximum of the density on a bond between two like atoms of a non-metal or metalloid to those atoms.", "The values leave out spin–orbit coupling.", "The remaining notes are on the crystal's structure and ground state.", "The gap of a halide in r²SCAN+rVV10 is typically 25 to 35% too narrow, by our tests."], "structure": {"cell": {"a": 12.209, "b": 7.398, "c": 7.557, "beta": 127.58}, "sites": [["Tl", "4i", 0.2472, 0, 0.7317], ["Zr", "2a", 0, 0, 0], ["Br", "8j", 0.034, 0.2502, 0.789], ["Cl", "4i", 0.2486, 0, 0.3045]], "relaxed_in": "r²SCAN+rVV10", "starting_structure": "a calculated one from the Alexandria database"}, "values": {"mean_charges_e": {"Tl": 0.76, "Zr": 2.33, "Br": -0.63, "Cl": -0.68}, "mean_basin_volumes_Å3": {"Tl": 31.2, "Zr": 12.1, "Br": 34.2, "Cl": 29.5}}, "ground_state": {"method": "r²SCAN+rVV10", "program": "our DFT code", "energy_above_hull_meV_per_atom": 0, "magnetic_order": "none"}, "run_times": {"this_property": ["Our DFT code, r²SCAN+rVV10 single point with Bader charges (9 atoms, 144 k-points): 28 s on 4 vCPUs (Intel Xeon)."]}}